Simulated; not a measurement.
{"formula": "YO", "space_group": "Fddd", "property": "relaxed structure and formation energy", "method": {"name": "r²SCAN", "program": "dft", "known_error": "On oxides and halides in our tests, it missed measured formation enthalpies by 0.07 eV per atom and volumes by 1% on average. Its competing phases and elements may have used any of our builds. Put on one zero, their energies agreed within 0.13 meV per atom in nine of ten, but about one magnetic run in fifty ended in another state."}, "notes": ["A learned potential took the relaxation's first steps, and DFT finished it. No distortion of lower symmetry was looked for, except any that an order of spins or orbitals brings, so the crystal may be unstable against one.", "The hull is built from a list of measured and predicted phases of these elements, in the same method. Most of those were relaxed by a learned potential and then loosely by DFT, which in a few left the potential's cell as it was.", "In our tests the cohesive energies of 22 transition metals missed by 0.4 eV per atom on average, and a compound carries its elements' errors in proportion.", "The states at the Fermi level are averaged over about 0.1 eV.", "The formation energy is relative to hcp Y (ferromagnetic in r²SCAN, unlike the real metal; the moments lower that metal by about 40 meV per Y atom) and O₂ molecules."], "caution": "Some of these results are doubtful; see the notes after them.", "values": {"formation_energy_eV_per_atom": -3.15, "energy_above_hull_meV_per_atom": 76, "cohesive_energy_eV_per_atom": 6.63, "band_gap_eV": 0.0, "states_at_fermi_level_per_eV_per_atom": 0.13, "unenhanced_sommerfeld_coefficient_mJ_per_K2_per_mol_of_atoms": 0.31, "density_g_per_cm3": 4.3, "volume_Å3_per_atom": 20.25, "magnetic_order": "none", "dimensions_of_bonding": 3, "is_polar": false, "nearest_neighbours_Å": {"Y–O": 2.24}, "neighbours": {"Y": "4 O at 2.24 Å [YO₄, with angles of 77, 78, 117 and 162°]", "O": "4 Y at 2.24 Å"}, "shortest_distances_of_other_pairs_Å": {"Y–Y": 3.49}, "lowest_mixture_of_other_formulas": [{"formula": "Y2O3", "space_group": "Ia-3", "share_of_atoms": 0.833, "formation_energy_eV_per_atom": -3.871, "structure_is_from": "the Materials Project"}, {"formula": "Y", "share_of_atoms": 0.167}], "energy_above_that_mixture_meV_per_atom": 76}, "structure": {"origin_choice": 2, "cell": {"a": 7.453, "b": 8.406, "c": 10.344}, "sites": [["Y", "16f", 0.125, 0.3338, 0.125], ["O", "16g", 0.125, 0.125, 0.2593]], "relaxed_in": "r²SCAN", "before_relaxation": {"source": "a calculated one from the Alexandria database", "space_group": "Fddd", "origin_choice": 2, "cell": {"a": 7.527, "b": 8.411, "c": 10.424}, "sites": [["Y", "16f", 0.125, 0.3351, 0.125], ["O", "16g", 0.125, 0.125, 0.2596]]}}, "notes_on_the_results": {"notes": ["Through its 4 O, Y shares edges with 3 Y, and corners with 6 Y (Y–O–Y 115 to 117°).", "Another structure of this formula, one from the Materials Project in space group P6_3/mmc, lies 161 meV per atom above the crystal.", "No lower state came from starting with parallel spins.", "It has no gap, as the valence and conduction bands overlap, by at least 0.30 eV.", "Its bands, in r²SCAN, touch or overlap only slightly, and that functional can close a real gap."]}, "run_times": {"relaxation_and_ground_state": ["The learned potential PET-MAD, first guess at the structure, which DFT may not use (8 atoms): 12 s on 4 vCPUs (Intel Xeon).", "r²SCAN single point, 5 runs (8 atoms): from 6 s (5×5×5 k-mesh, light settings) to 21 s (576 k-points) on 4 vCPUs (AMD EPYC), summing to 67 s.", "r²SCAN relaxation, 2 runs (8 atoms, 245 k-points): 6 s (2 steps) and 8 s (6 steps) on 16 vCPUs (AMD EPYC).", "r²SCAN single point with band energies, 2 runs (8 atoms, 288 k-points): 10 s (bands at 254 k-points) and 10 s (bands at 735 k-points) on 16 vCPUs (AMD EPYC).", "r²SCAN single point with band energies, 2 runs (8 atoms, 288 k-points): 10 s (bands at 30 k-points) and 12 s (bands at 21 k-points) on 4 vCPUs (AMD EPYC).", "Together these used 16 vCPU-minutes."]}}